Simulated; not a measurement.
{"formula": "BiNiNbO5", "space_group": "P-1", "property": "electric field gradients and quadrupole couplings", "method": {"name": "r²SCAN+U (U = 2.4 eV on Ni)", "program": "our DFT code", "known_error": "In our tests on 74 crystals, none a known magnet or with a U, 83 quadrupole couplings lay typically 10% from the measured ones, but small ones can be far off, and in four salts with nearly degenerate d orbitals Fe's Mössbauer splittings were mostly 1.6 to 3 times too large."}, "notes": ["The gradients are for atoms at rest. Vzz is the tensor's principal value of largest size. A coupling is the size of eQVzz/h, for the isotope's tabulated quadrupole moment Q (Stone, IAEA, INDC(NDS)-0833, 2021, and for Bi arXiv:2503.19488). A site's number counts its element's sites in the structure's order. The gradients are calculated with harder PAW data than usual, which can change the gradients at elements other than Bi by about a tenth.", "Spin–orbit coupling is left out, which can move the gradients at and beside Bi. In our tests it moved some heavy elements' by next to nothing, and Bi's in Bi₂Se₃ by over half.", "The gradient at Ni is less sure than the known error says. In our repeats of gradients over 0.3 × 10²¹ V/m² that passed our other checks, our DFT code's and VASP's sizes differed by over a quarter at 17 of 48 sites of Ni and 12 of 44 of Ir, against 4% of all others.", "The gradients are those of the magnetic state, whose order, uneven filling of the orbitals or slight distortion can give a site a gradient or an asymmetry that the structure's symmetry forbids. Where it makes a site's atoms differ, the largest is given. An NQR line leaves out the hyperfine field of that order, which would split it.", "The remaining notes are on the crystal's structure and ground state.", "In our tests on oxides of divalent Mn or Ni, the gap in r²SCAN with a U was mostly too narrow, by up to 1.8 eV.", "With spin–orbit coupling a gap in r²SCAN+U is usually too narrow, so it needn't be nearer the real one than the gap without.", "r²SCAN+U can choose the wrong magnetic order, or give one to a crystal that really has none."], "caution": "Some of these results are doubtful; see the notes after them.", "values": {"sites": {"Bi": {"Vzz_1e21_V_per_m2": -72.0, "asymmetry": 0.24, "Vzz_axis": "towards a neighbouring O", "isotope": "209Bi", "quadrupole_coupling_size_MHz": 735, "highest_NQR_line_MHz": 122}, "Ni": {"Vzz_1e21_V_per_m2": 1.45, "asymmetry": 0.4, "isotope": "61Ni", "quadrupole_coupling_size_MHz": 5.68, "highest_NQR_line_MHz": 2.91}, "Nb": {"Vzz_1e21_V_per_m2": -5.03, "asymmetry": 0.83, "isotope": "93Nb", "quadrupole_coupling_size_MHz": 38.9, "highest_NQR_line_MHz": 6.11}, "O1": {"Vzz_1e21_V_per_m2": -3.5, "asymmetry": 0.48, "isotope": "17O", "quadrupole_coupling_size_MHz": 2.17, "highest_NQR_line_MHz": 0.624}, "O2": {"Vzz_1e21_V_per_m2": -3.48, "asymmetry": 0.42, "isotope": "17O", "quadrupole_coupling_size_MHz": 2.15, "highest_NQR_line_MHz": 0.626}, "O3": {"Vzz_1e21_V_per_m2": 4.59, "asymmetry": 0.96, "isotope": "17O", "quadrupole_coupling_size_MHz": 2.84, "highest_NQR_line_MHz": 0.756}, "O4": {"Vzz_1e21_V_per_m2": 2.66, "asymmetry": 0.22, "isotope": "17O", "quadrupole_coupling_size_MHz": 1.64, "highest_NQR_line_MHz": 0.488}, "O5": {"Vzz_1e21_V_per_m2": -2.64, "asymmetry": 0.29, "isotope": "17O", "quadrupole_coupling_size_MHz": 1.63, "highest_NQR_line_MHz": 0.482}}}, "structure": {"cell": {"a": 5.277, "b": 6.916, "c": 7.211, "alpha": 111.46, "beta": 106.23, "gamma": 94.67}, "sites": [["Bi", "2i", 0.0965, 0.2581, 0.037], ["Ni", "2i", 0.3354, 0.871, 0.757], ["Nb", "2i", 0.3315, 0.3045, 0.6012], ["O", "2i", 0.0643, 0.2767, 0.3554], ["O", "2i", 0.2282, 0.1462, 0.7408], ["O", "2i", 0.2683, 0.9964, 0.0515], ["O", "2i", 0.3739, 0.7666, 0.4628], ["O", "2i", 0.4416, 0.5929, 0.7896]], "relaxed_in": "r²SCAN+U (U = 2.4 eV on Ni)", "starting_structure": "a calculated one from the Open Quantum Materials Database"}, "ground_state": {"method": "r²SCAN+U", "program": "our DFT code", "energy_above_hull_meV_per_atom": 75, "magnetic_order": "antiferromagnetic"}, "notes_on_the_results": {"notes": ["By Löwdin's projections, Bi's p orbital along the axis of Vzz holds 0.72 electrons, and the two across it 0.50 each on average. These counts move charge from anions to cations, so they compare only between sites with like neighbours, and to about 0.03 electron. In our tests such counts followed large changes of a gradient, but not always those of about 10%.", "Where the asymmetry is near 1, Vzz's sign and axis say little.", "The remaining notes are on the crystal's structure and ground state.", "The ground state's band edges weren't searched for again with spin–orbit coupling, so its gap with that may be too wide."]}, "run_times": {"this_property": ["Our DFT code, r²SCAN+U single point with electric field gradients (32 atoms, 90 k-points, spin-polarised, 800 eV cutoff): 3.1 min on 16 vCPUs (AMD EPYC).", "Our DFT code, r²SCAN+U single point (32 atoms, 90 k-points, spin-polarised): 2.0 min on 16 vCPUs (AMD EPYC).", "Together these used 81 vCPU-minutes."]}}